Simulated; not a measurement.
{"formula": "NbP", "space_group": "I4_1md", "property": "orbital make-up of the electronic states", "method": {"name": "r²SCAN, with Löwdin's projections of the states", "program": "our DFT code", "known_error": "In our tests on 61 crystals, our DFT code and VASP agreed within 0.05 eV on a centre and 1 point on a share nine times in ten, but another choice of orbitals often changes a share by 10 to 60% of itself, and typically moves a centre by 0.1 eV, or by 0.3 for an early metal's d and 0.7 for a metal's p."}, "notes": ["Our DFT code projects the states on free atoms' orbitals, made orthogonal by Löwdin's method, and our own script averages over energy, so counts and shares are approximate.", "A shell's centre is the mean energy of the middle 80% of its filled states, over all its element's atoms, and its marks are the means around their 10% and 90% points. Its count includes its share of the bonds, so a formally empty shell has one too.", "Energies are from the Fermi level, and states are counted down to −17 eV. A shell may have gaps between its marks, so its centre is a mean and needn't be a level. Weight in a distant band can pull a mark far out, and the centre too.", "Densities of states are of both spins, and are converged to about 5%, except beside narrow peaks and in dips. Those at the Fermi level are averaged over about 0.1 eV, so beside a steep edge they take in its tail.", "The rest of the states lies in shells that aren't named, such as most elements' outer s, or in no orbital, as between the atoms. Most metals' empty p shells aren't projected on, so their neighbours' counts and shares take in part of that weight."], "caution": "The crystal's structure or ground state is in some doubt; see the notes after the results.", "structure": {"cell": {"a": 3.34, "c": 11.448}, "sites": [["Nb", "4a", 0, 0, 0], ["P", "4a", 0, 0, 0.4171]], "relaxed_in": "r²SCAN", "starting_structure": "a calculated one from the Materials Project"}, "values": {"filled_shells": {"Nb 4d": {"electrons_per_atom": 4.3, "centre_eV": -2.84, "lower_mark_eV": null, "upper_mark_eV": -0.7}, "P 3p": {"electrons_per_atom": 3.5, "centre_eV": -3.91, "lower_mark_eV": -5.9, "upper_mark_eV": -1.9}}, "states_at_the_fermi_level_per_eV_per_atom": 0.054, "mean_states_per_eV_per_atom_in_ranges_from_the_fermi_level": {"−1.5 to 0 eV": 0.6, "−0.3 to 0 eV": 0.09, "0 to 0.3 eV": 0.16, "0 to 1.5 eV": 0.4}, "shares_at_the_fermi_level_percent": {"Nb 4d": 85, "P 3p": 11, "the rest": 3}, "states_at_the_fermi_level_per_eV_per_atom_of_its_element": {"Nb 4d": 0.093, "P 3p": 0.012}}, "ground_state": {"method": "r²SCAN", "program": "our DFT code", "energy_above_hull_meV_per_atom": 0, "magnetic_order": "none"}, "notes_on_the_results": {"notes": ["Part of Nb 4d lies far down, among the s bands, which pull its lower mark down to −7.8 eV, so that isn't given as a value.", "Within 1.5 eV of the Fermi level the density of states, per eV and atom and averaged over about 0.1 eV, is highest (1.07) at −0.70 eV. It stays above half of that from −1.58 to −0.48 eV. Within 1.5 eV of the Fermi level it is lowest (0.037) at −0.05 eV.", "The remaining notes are on the crystal's structure and ground state.", "The ground state's bands, in r²SCAN, touch or overlap only slightly, and that functional can close a real gap."]}, "run_times": {"this_property": ["Our DFT code, r²SCAN single point with density of states (4 atoms, 11×11×11 k-mesh, 20×20×20 k-mesh for the density of states): 18 s on 4 vCPUs (AMD EPYC)."]}}